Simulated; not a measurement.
{"formula": "K3GaTe3", "space_group": "P2_1/c", "property": "Bader charges", "method": {"name": "r²SCAN+rVV10, with Bader's analysis of the density", "program": "our DFT code", "known_error": "In our tests on over 100 crystals, our DFT code's and VASP's mean charges of an element differed by 0.01 e in the median, and by about 0.3 e at most, in perchlorates, where our DFT code's match a calculation with all the electrons."}, "notes": ["Sites are numbered by element in the order of the structure's list, and are given only where an element's atoms differ by 0.05 e or more.", "A Bader charge is not an oxidation state: in a salt it's usually smaller, and in an alloy it also counts how the atoms share the space.", "Our own script averages the atoms' charges, and gives any maximum of the density on a bond between two like atoms of a non-metal or metalloid to those atoms.", "The values leave out spin–orbit coupling.", "The remaining notes are on the crystal's structure and ground state.", "The gap in r²SCAN+rVV10 is typically 20 to 30% too narrow, by our tests.", "With spin–orbit coupling a gap in r²SCAN+rVV10 is usually too narrow, so it needn't be nearer the real one than the gap without."], "caution": "The crystal's structure or ground state is in some doubt; see the notes after the results.", "structure": {"cell": {"a": 8.566, "b": 13.507, "c": 11.19, "beta": 127.26}, "sites": [["K", "4e", 0.1214, 0.1876, 0.4106], ["K", "4e", 0.3357, 0.5948, 0.1012], ["K", "4e", 0.3585, 0.6117, 0.5241], ["Ga", "4e", 0.066, 0.5659, 0.6664], ["Te", "4e", 0.1354, 0.0596, 0.7309], ["Te", "4e", 0.1656, 0.1116, 0.13], ["Te", "4e", 0.3604, 0.6888, 0.8177]], "relaxed_in": "r²SCAN+rVV10", "starting_structure": "a calculated one from the Materials Project"}, "values": {"mean_charges_e": {"K": 0.8, "Ga": 0.68, "Te": -1.02}, "charges_of_unlike_sites_e": {"Te1": -1.09, "Te2": -0.89, "Te3": -1.1}, "mean_basin_volumes_Å3": {"K": 23.8, "Ga": 17.5, "Te": 56.2}}, "ground_state": {"method": "r²SCAN+rVV10", "program": "our DFT code", "energy_above_hull_meV_per_atom": 5, "magnetic_order": "none"}, "notes_on_the_results": {"notes": ["The remaining notes are on the crystal's structure and ground state.", "The crystal lies 5 meV per atom above another structure of this formula, one from Alexandria in space group Cmce.", "The ground state's band edges weren't searched for again with spin–orbit coupling, so its gap with that may be too wide."]}, "run_times": {"this_property": ["Our DFT code, r²SCAN+rVV10 single point with Bader charges (28 atoms, 48 k-points): 47 s on 16 vCPUs (AMD EPYC)."]}}